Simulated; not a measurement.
{"material": "amorphous Ge₃₉Si₁₁S₅₀", "nominal_atomic_percent": {"Ge": 39.0, "S": 50.0, "Si": 11.0}, "how_its_cells_were_made": "A learned potential (a NEP) cooled 6 melts of about 100 atoms (starting temperature 1200 K) at 0.7 K/ps, under 0.3 GPa, and another, PET-MAD, annealed them. VASP, in r²SCAN+rVV10 without spin, then relaxed each glass's atoms and volume at 0 K. The melts were cooled under a load, which was chosen to bring six trial glasses near their measured densities. So fast a quench leaves more disorder than a real glass has, and the composition may really crystallise or unmix.", "cell": "Number 4 of 6. One cell's values scatter about the glass's.", "atoms_in_the_cell": {"Ge": 39, "S": 50, "Si": 11}, "structure": {"method": "A learned potential's quench, last relaxed in r²SCAN+rVV10 by our DFT code.", "cubic_cell_side_angstrom": 13.474, "positions_angstrom": {"Ge": [[4.67, 8.72, 3.5], [10.86, 3.37, 3.02], [9.96, 7.43, 0.66], [1.93, 5.91, 1.16], [12.71, 4.37, 4.42], [2.64, 5.09, 7.58], [12.42, 1.11, 2.74], [3.96, 9.32, 0.09], [9.15, 9.53, 3.63], [3.97, 5.41, 13.37], [7.85, 8.83, 6.99], [5.95, 6.82, 0.55], [9.14, 8.83, 12.27], [11.86, 4.17, 0.96], [6.45, 0.69, 6.44], [0.92, 0.05, 1.29], [7.41, 2.33, 4.82], [0.56, 7.63, 0.13], [11.57, 3.08, 8.84], [4.06, 2.97, 0.13], [11.99, 6.33, 13.31], [5.28, 2.51, 2.28], [1.77, 2.06, 0.12], [7.82, 12.34, 0.33], [5.62, 11.3, 13.05], [5.21, 12.51, 2.84], [1.23, 8.03, 11.16], [12.83, 4.29, 7.05], [0.08, 0.11, 10.8], [1.72, 6.66, 3.47], [1.32, 7.0, 8.64], [0.75, 3.82, 1.44], [11.95, 11.15, 0.61], [12.34, 3.43, 11.2], [3.21, 5.83, 5.25], [4.9, 4.49, 3.95], [7.8, 2.02, 2.29], [0.38, 9.65, 1.68], [9.79, 11.14, 12.86]], "S": [[11.92, 10.4, 8.25], [4.58, 13.21, 0.39], [8.34, 6.98, 8.39], [9.41, 3.67, 8.89], [7.06, 8.77, 11.37], [10.86, 8.94, 2.07], [12.85, 13.17, 13.09], [9.49, 2.13, 5.69], [7.59, 0.76, 8.39], [4.93, 7.48, 9.18], [12.29, 5.67, 11.16], [3.25, 9.37, 11.24], [11.19, 0.94, 8.3], [1.47, 8.81, 7.26], [0.96, 2.38, 11.42], [6.47, 12.04, 5.54], [4.24, 0.98, 3.56], [9.51, 5.08, 3.78], [10.0, 12.11, 5.8], [6.51, 4.29, 5.48], [1.14, 3.32, 3.65], [10.54, 8.52, 10.57], [8.4, 10.61, 8.43], [10.03, 8.52, 5.81], [4.55, 7.76, 5.76], [7.57, 13.07, 2.52], [4.35, 0.44, 7.27], [12.76, 6.42, 7.85], [13.0, 6.59, 4.0], [4.66, 10.4, 8.1], [11.04, 2.77, 12.86], [4.88, 2.31, 11.57], [1.34, 3.31, 7.49], [2.14, 10.92, 0.47], [7.37, 4.98, 0.98], [2.27, 8.82, 3.37], [4.91, 6.5, 2.7], [7.7, 7.75, 3.31], [12.68, 10.47, 4.92], [5.73, 12.25, 10.97], [0.05, 10.1, 11.11], [4.46, 4.12, 8.46], [12.86, 0.54, 4.89], [3.1, 11.08, 5.37], [3.01, 5.51, 11.28], [10.21, 12.06, 10.86], [2.31, 12.83, 10.98], [11.05, 12.59, 2.47], [6.64, 5.3, 10.9], [7.78, 0.87, 12.76]], "Si": [[8.63, 6.18, 2.2], [4.62, 11.93, 6.6], [10.17, 10.36, 9.52], [6.94, 7.2, 9.89], [5.76, 0.52, 12.19], [4.72, 5.53, 10.01], [1.84, 10.96, 11.75], [9.3, 1.83, 7.8], [11.69, 12.3, 4.53], [3.4, 9.41, 6.69], [11.05, 10.31, 6.33]]}}, "density": {"method": "The volume that VASP's r²SCAN+rVV10 gave after the learned potential's quench.", "known_error": "It was about 4% under the measured density in 32 chalcogenide glasses and films.", "g_per_cm3": 3.22}, "thermal_conductivity": {"method": "Calculated by the harmonic theory of Allen and Feldman, in r²SCAN+rVV10 without spin, by our plane-wave PAW DFT code. That relaxed the cell's atoms again at its volume, to 0.003 eV/Å, and found its force constants by perturbation theory, at 300 eV and Γ. They were interpolated to 4×4×4 wavevectors, with the long-ranged forces of the Born charges. A mode's diffusivity sums its couplings to the others by the heat flux, and we gave that sum's delta function a Gaussian's standard deviation of 0.66 meV, which is four spacings of the lower half of the modes. The modes have Bose–Einstein statistics, and the structure is frozen at every temperature. Anharmonicity, the long free paths of sound waves, any electrons' heat and a film's interfaces are left out.", "known_error": "It usually reads low, and it failed its check on changes. For about 35 chalcogenide glasses and films at room temperature, it gave a median of about 0.75 of the measured value, and 0.6 to 1.15 for eight in ten. Most bulk selenides read about 0.7, as did Ge₂Sb₂Te₅, the best-measured film, while one laboratory's films and two Te-rich glasses mostly read high. It followed the changes among bulk Ge–Ga–Se glasses, but among like tellurides it did worse than assuming none. Other temperatures are unchecked, and many such glasses soften or crystallise below 600 K.", "at_300_k_w_per_m_k": 0.242, "along_x_y_and_z_at_300_k_w_per_m_k": [0.223, 0.24, 0.265], "by_temperature_w_per_m_k": {"100 K": 0.198, "150 K": 0.221, "200 K": 0.233, "250 K": 0.239, "300 K": 0.242, "400 K": 0.246, "500 K": 0.248, "600 K": 0.25}}, "dielectric_response": {"method": "Perturbation theory in r²SCAN+rVV10 by our DFT code, on one shifted k-point, with the ions' part from the harmonic modes at Γ. One soft mode can dominate that part in a cell.", "known_error": "These weren't checked against measurements, and defect levels in a quenched cell's gap can inflate them. In 99 chalcogenide cells the electronic constant was a median 6% above that of a method in VASP, and the static one 9%. In this cell, the program warned that the k-points may be too few for this response.", "electronic_dielectric_constant": 9.23, "static_dielectric_constant": 15.7, "mean_born_charges_e": {"Ge": 1.49, "S": -1.75, "Si": 2.67}}, "run_times": ["r²SCAN+rVV10 relaxation, perturbation theory with a field and Allen–Feldman sums in our DFT code (100 atoms): 543 s on 16 vCPUs (AMD EPYC)."]}